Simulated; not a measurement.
{"series": "The resistance that guests add to the Σ9 (114)[1-10] symmetric tilt boundary of Mo (bcc)", "what_changes": "the guest", "about": "These values are gathered from the members' own records, and the series may have further members that aren't given here. A pair of members is compared in the methods that have both. The methods disagree on it if two put it in opposite orders, each by more than any stated margin, and it's otherwise too close to tell if one is within that margin. Signs are counted likewise. A percentage is null where the mean size is within the margin. Agreement between methods doesn't show that they're right.", "quantities": [{"quantity": "the added specific resistance at 1.19 guests per nm², in fΩ m²", "methods_and_checks": [{"for": ["Ag", "Al", "B", "C", "Cl", "Cu", "F", "H", "Mg", "N", "Ni", "O", "P", "Ru", "S", "Sc", "Si", "Sn", "Ta", "Ti", "W", "Zn"], "about": "Landauer transmission from plane-wave DFT, in r²SCAN, PBEsol and LAK (the meta-GGA of Lebeda, Aschebrock and Kümmel), across one flat, ordered boundary that r²SCAN relaxed from potentials' proposals. The resistance leaves out the perfect crystals' ballistic one. We found no usable measurement of what a known amount of an impurity adds to a boundary's resistance. On elemental metals' clean boundaries this method missed its lab check, as in earlier studies, since real polycrystals resisted up to several times as much. The guests are an ordered array, relaxed from the lowest site that a dilute search found."}, {"for": ["Mn"], "about": "The resistance leaves out the perfect crystals' ballistic one. We found no usable measurement of what a known amount of an impurity adds to a boundary's resistance. On elemental metals' clean boundaries this method missed its lab check, as in earlier studies, since real polycrystals resisted up to several times as much. The guests are an ordered array, relaxed from the lowest site that a dilute search found."}], "members": [{"member": "Ag", "note": "The clean boundary has 0.891 fΩ m² in r²SCAN. In r²SCAN and PBEsol and LAK this cell or the clean one lacks the second, refined self-consistent run, so their difference is less sure.", "r²SCAN": 0.033, "PBEsol": 0.028, "LAK": 0.036}, {"member": "Al", "note": "The clean boundary has 0.891 fΩ m² in r²SCAN. In r²SCAN and PBEsol and LAK this cell or the clean one lacks the second, refined self-consistent run, so their difference is less sure.", "r²SCAN": -0.021, "PBEsol": -0.013, "LAK": -0.031}, {"member": "B", "note": "The clean boundary has 0.891 fΩ m² in r²SCAN. In PBEsol: the program didn't reach its target for the k-points.", "r²SCAN": -0.017, "PBEsol": -0.016, "LAK": -0.026}, {"member": "C", "note": "The clean boundary has 0.891 fΩ m² in r²SCAN.", "r²SCAN": -0.015, "PBEsol": -0.013, "LAK": -0.021}, {"member": "Cl", "note": "The clean boundary has 0.891 fΩ m² in r²SCAN. In PBEsol: the program didn't reach its target for the k-points.", "r²SCAN": 0.119, "PBEsol": 0.118, "LAK": 0.117}, {"member": "Cu", "note": "The clean boundary has 0.891 fΩ m² in r²SCAN. In r²SCAN and PBEsol and LAK this cell or the clean one lacks the second, refined self-consistent run, so their difference is less sure.", "r²SCAN": -0.028, "PBEsol": -0.017, "LAK": -0.041}, {"member": "F", "note": "The clean boundary has 0.891 fΩ m² in r²SCAN.", "r²SCAN": 0.059, "PBEsol": 0.054, "LAK": 0.064}, {"member": "H", "note": "The clean boundary has 0.891 fΩ m² in r²SCAN.", "r²SCAN": -0.026, "PBEsol": -0.023, "LAK": -0.031}, {"member": "Mg", "note": "The clean boundary has 0.891 fΩ m² in r²SCAN. In r²SCAN and PBEsol and LAK this cell or the clean one lacks the second, refined self-consistent run, so their difference is less sure.", "r²SCAN": 0.014, "PBEsol": 0.013, "LAK": 0.01}, {"member": "Mn", "r²SCAN": 0.0, "PBEsol": -0.017, "LDA": -0.016}, {"member": "N", "note": "The clean boundary has 0.891 fΩ m² in r²SCAN.", "r²SCAN": 0.003, "PBEsol": 0.004, "LAK": -0.004}, {"member": "Ni", "note": "The clean boundary has 0.891 fΩ m² in r²SCAN.", "r²SCAN": -0.019, "PBEsol": -0.008, "LAK": -0.034}, {"member": "O", "note": "The clean boundary has 0.891 fΩ m² in r²SCAN. In r²SCAN and PBEsol and LAK this cell or the clean one lacks the second, refined self-consistent run, so their difference is less sure.", "r²SCAN": 0.084, "PBEsol": 0.075, "LAK": 0.091}, {"member": "P", "note": "The clean boundary has 0.891 fΩ m² in r²SCAN. In r²SCAN and PBEsol and LAK this cell or the clean one lacks the second, refined self-consistent run, so their difference is less sure.", "r²SCAN": -0.045, "PBEsol": -0.033, "LAK": -0.064}, {"member": "Ru", "note": "The clean boundary has 0.891 fΩ m² in r²SCAN. In r²SCAN and PBEsol and LAK this cell or the clean one lacks the second, refined self-consistent run, so their difference is less sure.", "r²SCAN": 0.031, "PBEsol": 0.029, "LAK": 0.028}, {"member": "S", "note": "The clean boundary has 0.891 fΩ m² in r²SCAN. In r²SCAN and PBEsol and LAK this cell or the clean one lacks the second, refined self-consistent run, so their difference is less sure.", "r²SCAN": 0.121, "PBEsol": 0.118, "LAK": 0.119}, {"member": "Sc", "note": "The clean boundary has 0.891 fΩ m² in r²SCAN. In r²SCAN and PBEsol and LAK this cell or the clean one lacks the second, refined self-consistent run, so their difference is less sure.", "r²SCAN": 0.008, "PBEsol": 0.005, "LAK": 0.005}, {"member": "Si", "note": "The clean boundary has 0.891 fΩ m² in r²SCAN.", "r²SCAN": -0.036, "PBEsol": -0.028, "LAK": -0.046}, {"member": "Sn", "note": "The clean boundary has 0.891 fΩ m² in r²SCAN. In r²SCAN and PBEsol and LAK this cell or the clean one lacks the second, refined self-consistent run, so their difference is less sure.", "r²SCAN": 0.011, "PBEsol": 0.015, "LAK": 0.002}, {"member": "Ta", "note": "The clean boundary has 0.891 fΩ m² in r²SCAN. In r²SCAN and PBEsol and LAK this cell or the clean one lacks the second, refined self-consistent run, so their difference is less sure.", "r²SCAN": -0.02, "PBEsol": -0.018, "LAK": -0.028}, {"member": "Ti", "note": "The clean boundary has 0.891 fΩ m² in r²SCAN. In r²SCAN and PBEsol and LAK this cell or the clean one lacks the second, refined self-consistent run, so their difference is less sure.", "r²SCAN": -0.015, "PBEsol": -0.014, "LAK": -0.021}, {"member": "W", "note": "The clean boundary has 0.891 fΩ m² in r²SCAN. In r²SCAN the guest hardly binds to this boundary, if at all, so it wouldn't gather there. Its site lies 2.9 Å from the plane, inside a grain. In r²SCAN and PBEsol and LAK this cell or the clean one lacks the second, refined self-consistent run, so their difference is less sure.", "r²SCAN": 0.002, "PBEsol": 0.003, "LAK": 0.001}, {"member": "Zn", "note": "The clean boundary has 0.891 fΩ m² in r²SCAN. In r²SCAN and PBEsol and LAK this cell or the clean one lacks the second, refined self-consistent run, so their difference is less sure.", "r²SCAN": -0.029, "PBEsol": -0.02, "LAK": -0.041}], "agreement": {"margin": 0.027, "PBEsol against r²SCAN": {"on_each_member's_sign": {"agree": 8, "disagree": 0, "too_close_to_tell": 15}, "on_each_pair's_order": {"agree": 124, "disagree": 0, "too_close_to_tell": 129}, "mean_difference": 0.00122, "mean_absolute_difference_as_percent_of_the_mean_size": 15.9, "mean_absolute_difference_in_changes_between_members_as_percent_of_their_mean_size": 15.6}, "LAK against r²SCAN": {"on_each_member's_sign": {"agree": 10, "disagree": 0, "too_close_to_tell": 12}, "on_each_pair's_order": {"agree": 138, "disagree": 0, "too_close_to_tell": 93}, "mean_difference": -0.00586, "mean_absolute_difference_as_percent_of_the_mean_size": 21.0, "mean_absolute_difference_in_changes_between_members_as_percent_of_their_mean_size": 14.3}}}, {"quantity": "the added specific resistance at 2.37 guests per nm², in fΩ m²", "methods_and_checks": [{"for": ["Ag", "Al", "B", "C", "Cl", "Cu", "F", "H", "Mg", "N", "Ni", "O", "P", "Ru", "S", "Sc", "Si", "Sn", "Ta", "Ti", "W", "Zn"], "about": "Landauer transmission from plane-wave DFT, in r²SCAN, PBEsol and LAK (the meta-GGA of Lebeda, Aschebrock and Kümmel), across one flat, ordered boundary that r²SCAN relaxed from potentials' proposals. The resistance leaves out the perfect crystals' ballistic one. We found no usable measurement of what a known amount of an impurity adds to a boundary's resistance. On elemental metals' clean boundaries this method missed its lab check, as in earlier studies, since real polycrystals resisted up to several times as much. The guests are an ordered array, relaxed from the lowest site that a dilute search found."}, {"for": ["Mn"], "about": "The resistance leaves out the perfect crystals' ballistic one. We found no usable measurement of what a known amount of an impurity adds to a boundary's resistance. On elemental metals' clean boundaries this method missed its lab check, as in earlier studies, since real polycrystals resisted up to several times as much. The guests are an ordered array, relaxed from the lowest site that a dilute search found."}], "members": [{"member": "Ag", "note": "The clean boundary has 0.891 fΩ m² in r²SCAN. In r²SCAN and PBEsol and LAK this cell or the clean one lacks the second, refined self-consistent run, so their difference is less sure.", "r²SCAN": 0.046, "PBEsol": 0.046, "LAK": 0.042}, {"member": "Al", "note": "The clean boundary has 0.891 fΩ m² in r²SCAN. In r²SCAN and PBEsol and LAK this cell or the clean one lacks the second, refined self-consistent run, so their difference is less sure.", "r²SCAN": -0.011, "PBEsol": 0.008, "LAK": -0.026}, {"member": "B", "note": "The clean boundary has 0.891 fΩ m² in r²SCAN. In LAK: the program didn't reach its target for the k-points.", "r²SCAN": 0.025, "PBEsol": 0.028, "LAK": 0.014}, {"member": "C", "note": "The clean boundary has 0.891 fΩ m² in r²SCAN. In LAK: the program didn't reach its target for the k-points.", "r²SCAN": 0.084, "PBEsol": 0.079, "LAK": 0.094}, {"member": "Cl", "note": "The clean boundary has 0.891 fΩ m² in r²SCAN. In LAK: the program didn't reach its target for the k-points.", "r²SCAN": 0.186, "PBEsol": 0.182, "LAK": 0.19}, {"member": "Cu", "note": "The clean boundary has 0.891 fΩ m² in r²SCAN. In r²SCAN and PBEsol and LAK this cell or the clean one lacks the second, refined self-consistent run, so their difference is less sure.", "r²SCAN": -0.067, "PBEsol": -0.042, "LAK": -0.091}, {"member": "F", "note": "The clean boundary has 0.891 fΩ m² in r²SCAN.", "r²SCAN": 0.105, "PBEsol": 0.106, "LAK": 0.115}, {"member": "H", "note": "The clean boundary has 0.891 fΩ m² in r²SCAN. In LAK: the program didn't reach its target for the k-points.", "r²SCAN": -0.023, "PBEsol": -0.016, "LAK": -0.033}, {"member": "Mg", "note": "The clean boundary has 0.891 fΩ m² in r²SCAN. In r²SCAN and PBEsol and LAK this cell or the clean one lacks the second, refined self-consistent run, so their difference is less sure.", "r²SCAN": 0.027, "PBEsol": 0.024, "LAK": 0.028}, {"member": "Mn", "r²SCAN": -0.01, "PBEsol": -0.011, "LDA": -0.01}, {"member": "N", "note": "The clean boundary has 0.891 fΩ m² in r²SCAN. In LAK: the program didn't reach its target for the k-points.", "r²SCAN": 0.078, "PBEsol": 0.074, "LAK": 0.086}, {"member": "Ni", "note": "The clean boundary has 0.891 fΩ m² in r²SCAN. In LAK: the program didn't reach its target for the k-points.", "r²SCAN": -0.009, "PBEsol": 0.01, "LAK": -0.026}, {"member": "O", "note": "The clean boundary has 0.891 fΩ m² in r²SCAN. In r²SCAN and PBEsol and LAK this cell or the clean one lacks the second, refined self-consistent run, so their difference is less sure.", "r²SCAN": 0.107, "PBEsol": 0.115, "LAK": 0.097}, {"member": "P", "note": "The clean boundary has 0.891 fΩ m² in r²SCAN. The methods differ by more than twofold on what the guest adds, so its size is unsettled. In r²SCAN and PBEsol and LAK this cell or the clean one lacks the second, refined self-consistent run, so their difference is less sure.", "r²SCAN": -0.034, "PBEsol": -0.005, "LAK": -0.064}, {"member": "Ru", "note": "The clean boundary has 0.891 fΩ m² in r²SCAN. In r²SCAN and PBEsol and LAK this cell or the clean one lacks the second, refined self-consistent run, so their difference is less sure.", "r²SCAN": 0.02, "PBEsol": 0.029, "LAK": 0.006}, {"member": "S", "note": "The clean boundary has 0.891 fΩ m² in r²SCAN. In r²SCAN and PBEsol and LAK this cell or the clean one lacks the second, refined self-consistent run, so their difference is less sure.", "r²SCAN": 0.136, "PBEsol": 0.135, "LAK": 0.14}, {"member": "Sc", "note": "The clean boundary has 0.891 fΩ m² in r²SCAN. In r²SCAN and PBEsol and LAK this cell or the clean one lacks the second, refined self-consistent run, so their difference is less sure.", "r²SCAN": 0.005, "PBEsol": 0.007, "LAK": -0.005}, {"member": "Si", "note": "The clean boundary has 0.891 fΩ m² in r²SCAN. In LAK: the program didn't reach its target for the k-points.", "r²SCAN": -0.032, "PBEsol": -0.012, "LAK": -0.053}, {"member": "Sn", "note": "The clean boundary has 0.891 fΩ m² in r²SCAN. In r²SCAN and PBEsol and LAK this cell or the clean one lacks the second, refined self-consistent run, so their difference is less sure.", "r²SCAN": 0.037, "PBEsol": 0.039, "LAK": 0.029}, {"member": "Ta", "note": "The clean boundary has 0.891 fΩ m² in r²SCAN. In r²SCAN and PBEsol and LAK this cell or the clean one lacks the second, refined self-consistent run, so their difference is less sure.", "r²SCAN": -0.046, "PBEsol": -0.041, "LAK": -0.055}, {"member": "Ti", "note": "The clean boundary has 0.891 fΩ m² in r²SCAN. In r²SCAN and PBEsol and LAK this cell or the clean one lacks the second, refined self-consistent run, so their difference is less sure.", "r²SCAN": -0.022, "PBEsol": -0.02, "LAK": -0.029}, {"member": "W", "note": "The clean boundary has 0.891 fΩ m² in r²SCAN. In r²SCAN the guest hardly binds to this boundary, if at all, so it wouldn't gather there. Its site lies 2.9 Å from the plane, inside a grain. In r²SCAN and PBEsol and LAK this cell or the clean one lacks the second, refined self-consistent run, so their difference is less sure.", "r²SCAN": 0.017, "PBEsol": 0.018, "LAK": 0.017}, {"member": "Zn", "note": "The clean boundary has 0.891 fΩ m² in r²SCAN. In r²SCAN and PBEsol and LAK this cell or the clean one lacks the second, refined self-consistent run, so their difference is less sure.", "r²SCAN": -0.06, "PBEsol": -0.034, "LAK": -0.087}], "agreement": {"margin": 0.027, "PBEsol against r²SCAN": {"on_each_member's_sign": {"agree": 11, "disagree": 0, "too_close_to_tell": 12}, "on_each_pair's_order": {"agree": 177, "disagree": 0, "too_close_to_tell": 76}, "mean_difference": 0.00696, "mean_absolute_difference_as_percent_of_the_mean_size": 16.5, "mean_absolute_difference_in_changes_between_members_as_percent_of_their_mean_size": 15.8}, "LAK against r²SCAN": {"on_each_member's_sign": {"agree": 13, "disagree": 0, "too_close_to_tell": 9}, "on_each_pair's_order": {"agree": 177, "disagree": 0, "too_close_to_tell": 54}, "mean_difference": -0.00818, "mean_absolute_difference_as_percent_of_the_mean_size": 21.6, "mean_absolute_difference_in_changes_between_members_as_percent_of_their_mean_size": 17.7}}}, {"quantity": "the added specific resistance at 4.75 guests per nm², in fΩ m²", "methods_and_checks": [{"for": ["Ag", "Al", "B", "C", "Cl", "Cu", "F", "H", "Mg", "N", "Ni", "O", "P", "Ru", "S", "Sc", "Si", "Sn", "Ta", "Ti", "W", "Zn"], "about": "Landauer transmission from plane-wave DFT, in r²SCAN, PBEsol and LAK (the meta-GGA of Lebeda, Aschebrock and Kümmel), across one flat, ordered boundary that r²SCAN relaxed from potentials' proposals. The resistance leaves out the perfect crystals' ballistic one. We found no usable measurement of what a known amount of an impurity adds to a boundary's resistance. On elemental metals' clean boundaries this method missed its lab check, as in earlier studies, since real polycrystals resisted up to several times as much. The guests are an ordered array, relaxed from the lowest site that a dilute search found."}, {"for": ["Mn"], "about": "The resistance leaves out the perfect crystals' ballistic one. We found no usable measurement of what a known amount of an impurity adds to a boundary's resistance. On elemental metals' clean boundaries this method missed its lab check, as in earlier studies, since real polycrystals resisted up to several times as much. The guests are an ordered array, relaxed from the lowest site that a dilute search found."}], "members": [{"member": "Ag", "note": "The clean boundary has 0.891 fΩ m² in r²SCAN. In r²SCAN and PBEsol and LAK this cell or the clean one lacks the second, refined self-consistent run, so their difference is less sure.", "r²SCAN": 0.241, "PBEsol": 0.249, "LAK": 0.228}, {"member": "Al", "note": "The clean boundary has 0.891 fΩ m² in r²SCAN. In r²SCAN and PBEsol and LAK this cell or the clean one lacks the second, refined self-consistent run, so their difference is less sure.", "r²SCAN": 0.201, "PBEsol": 0.209, "LAK": 0.19}, {"member": "B", "note": "The clean boundary has 0.891 fΩ m² in r²SCAN.", "r²SCAN": 0.171, "PBEsol": 0.17, "LAK": 0.179}, {"member": "C", "note": "The clean boundary has 0.891 fΩ m² in r²SCAN.", "r²SCAN": 0.237, "PBEsol": 0.24, "LAK": 0.224}, {"member": "Cl", "note": "The clean boundary has 0.891 fΩ m² in r²SCAN. From its start at the searched site the grains slid by 0.7 Å, and neighbours' distances changed by up to 1.2 Å. So the boundary has changed its form, and the added resistance includes that.", "r²SCAN": 0.251, "PBEsol": 0.25, "LAK": 0.255}, {"member": "Cu", "note": "The clean boundary has 0.891 fΩ m² in r²SCAN. In r²SCAN and PBEsol and LAK this cell or the clean one lacks the second, refined self-consistent run, so their difference is less sure.", "r²SCAN": 0.138, "PBEsol": 0.15, "LAK": 0.139}, {"member": "F", "note": "The clean boundary has 0.891 fΩ m² in r²SCAN.", "r²SCAN": 0.356, "PBEsol": 0.326, "LAK": 0.404}, {"member": "H", "note": "The clean boundary has 0.891 fΩ m² in r²SCAN.", "r²SCAN": -0.105, "PBEsol": -0.092, "LAK": -0.127}, {"member": "Mg", "note": "The clean boundary has 0.891 fΩ m² in r²SCAN. In r²SCAN and PBEsol and LAK this cell or the clean one lacks the second, refined self-consistent run, so their difference is less sure.", "r²SCAN": 0.25, "PBEsol": 0.239, "LAK": 0.253}, {"member": "Mn", "r²SCAN": 0.006, "PBEsol": 0.011, "LDA": 0.011}, {"member": "N", "note": "The clean boundary has 0.891 fΩ m² in r²SCAN.", "r²SCAN": 0.225, "PBEsol": 0.223, "LAK": 0.214}, {"member": "Ni", "note": "The clean boundary has 0.891 fΩ m² in r²SCAN.", "r²SCAN": 0.157, "PBEsol": 0.163, "LAK": 0.161}, {"member": "O", "note": "The clean boundary has 0.891 fΩ m² in r²SCAN. In r²SCAN and PBEsol and LAK this cell or the clean one lacks the second, refined self-consistent run, so their difference is less sure.", "r²SCAN": 0.199, "PBEsol": 0.209, "LAK": 0.19}, {"member": "P", "note": "The clean boundary has 0.891 fΩ m² in r²SCAN. In r²SCAN and PBEsol and LAK this cell or the clean one lacks the second, refined self-consistent run, so their difference is less sure.", "r²SCAN": 0.352, "PBEsol": 0.34, "LAK": 0.373}, {"member": "Ru", "note": "The clean boundary has 0.891 fΩ m² in r²SCAN. In r²SCAN and PBEsol and LAK this cell or the clean one lacks the second, refined self-consistent run, so their difference is less sure.", "r²SCAN": -0.045, "PBEsol": -0.024, "LAK": -0.066}, {"member": "S", "note": "The clean boundary has 0.891 fΩ m² in r²SCAN. From its start at the searched site the grains slid by 0.4 Å, and neighbours' distances changed by up to 0.7 Å. So the boundary has changed its form, and the added resistance includes that. In r²SCAN and PBEsol and LAK this cell or the clean one lacks the second, refined self-consistent run, so their difference is less sure.", "r²SCAN": 0.31, "PBEsol": 0.319, "LAK": 0.296}, {"member": "Sc", "note": "The clean boundary has 0.891 fΩ m² in r²SCAN. In r²SCAN and PBEsol and LAK this cell or the clean one lacks the second, refined self-consistent run, so their difference is less sure.", "r²SCAN": 0.124, "PBEsol": 0.13, "LAK": 0.11}, {"member": "Si", "note": "The clean boundary has 0.891 fΩ m² in r²SCAN.", "r²SCAN": 0.435, "PBEsol": 0.412, "LAK": 0.46}, {"member": "Sn", "note": "The clean boundary has 0.891 fΩ m² in r²SCAN. In r²SCAN and PBEsol and LAK this cell or the clean one lacks the second, refined self-consistent run, so their difference is less sure.", "r²SCAN": 0.273, "PBEsol": 0.281, "LAK": 0.257}, {"member": "Ta", "note": "The clean boundary has 0.891 fΩ m² in r²SCAN. In r²SCAN and PBEsol and LAK this cell or the clean one lacks the second, refined self-consistent run, so their difference is less sure.", "r²SCAN": -0.047, "PBEsol": -0.045, "LAK": -0.06}, {"member": "Ti", "note": "The clean boundary has 0.891 fΩ m² in r²SCAN. In r²SCAN and PBEsol and LAK this cell or the clean one lacks the second, refined self-consistent run, so their difference is less sure.", "r²SCAN": 0.037, "PBEsol": 0.041, "LAK": 0.024}, {"member": "W", "note": "The clean boundary has 0.891 fΩ m² in r²SCAN. In r²SCAN the guest hardly binds to this boundary, if at all, so it wouldn't gather there. Its site lies 2.9 Å from the plane, inside a grain. In r²SCAN and PBEsol and LAK this cell or the clean one lacks the second, refined self-consistent run, so their difference is less sure.", "r²SCAN": 0.027, "PBEsol": 0.027, "LAK": 0.032}, {"member": "Zn", "note": "The clean boundary has 0.891 fΩ m² in r²SCAN. In r²SCAN and PBEsol and LAK this cell or the clean one lacks the second, refined self-consistent run, so their difference is less sure.", "r²SCAN": 0.099, "PBEsol": 0.117, "LAK": 0.08}], "agreement": {"margin": 0.027, "PBEsol against r²SCAN": {"on_each_member's_sign": {"agree": 20, "disagree": 0, "too_close_to_tell": 3}, "on_each_pair's_order": {"agree": 227, "disagree": 0, "too_close_to_tell": 26}, "mean_difference": 0.0023, "mean_absolute_difference_as_percent_of_the_mean_size": 5.0, "mean_absolute_difference_in_changes_between_members_as_percent_of_their_mean_size": 7.9}, "LAK against r²SCAN": {"on_each_member's_sign": {"agree": 20, "disagree": 0, "too_close_to_tell": 2}, "on_each_pair's_order": {"agree": 207, "disagree": 0, "too_close_to_tell": 24}, "mean_difference": -0.00318, "mean_absolute_difference_as_percent_of_the_mean_size": 7.2, "mean_absolute_difference_in_changes_between_members_as_percent_of_their_mean_size": 11.2}}}]}